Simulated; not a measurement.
{"material": "amorphous SiO₂/largely crystalline HfO₂ with an oxide layer of 75% P and 25% Al", "family": "dipole layers between amorphous silica and largely crystalline hafnia", "design": {"dopant": "P", "codopant": "Al", "share": 25}, "added_cations_1e14_per_cm2": {"Al": 1.81, "P": 5.44}, "method": "Learned potentials made this structure. NEP89 quenched the two films, and PET-MAD relaxed them, and then, with every mass set to 25 u, melted the middle of the stack at 5000 K, held it at 3200 K for 4.5 ps, cooled it to 1400 K in 9 ps and then to 100 K, and relaxed it. r²SCAN at 500 eV (PAW, Γ point, dipole correction) then relaxed it for up to 12 steps, towards 0.12 eV/Å. Atoms tagged 0 stayed where the potentials put them, and those tagged 2 moved as one body. The undoped stacks' and crystalline oxides' values were calculated beforehand in the DFT code, with the same PAW files. A threshold shift is the vacuum step of a blank, which is the same stack with a layer of HfO₂, less this stack's. In trials with P alone, no chain of bonds joined the silica to the hafnia in 3 of 16 cells. The shift of such a cell is that of two separate faces with the oxide between them, and not of a bonded gate stack.", "check_against_measurements": "This method missed its check: for six elements, differences between mean shifts were 0.32 V off, where 0.25 was allowed and predicting no change gives 0.44. That supports a large change's direction, and not its size. The other quantities are unchecked. Measured with Al alone, in other stacks: +40 mV for each 10¹⁴/cm² (Suarez-Segovia et al., IEEE Electron Device Letters), and +0.12 V for 0.56 nm of its oxide (Zheng et al., IEEE Transactions on Electron Devices, 2022). No measured shift was compared for P.", "limits": "There is no silicon channel, gate metal or fixed charge, and the layer was put at the interface by hand. The potentials have no explicit long-range electrostatics. PET-MAD's energies favour large dipoles more than r²SCAN's do, so it probably exaggerates differences between layers. The slab's free faces can set its gap. The melt's height is fixed by an assumed volume for each oxide, which the added thickness mostly repeats.", "note": "This is one small glass. Its step scatters from glass to glass by 0.6 to 1.2 V, depending on the layer, so only the mean of many is a prediction. A state's shares are as the DFT code divides it among the atoms, and another division would give other shares.", "zero_of_the_shifts": "The blank only adds HfO₂ to HfO₂, which should shift nothing, yet its vacuum step lies 0.26 ± 0.05 V from that of the stack with no layer, for an unknown cause. So the zero of these shifts is unsure by about that much, and those from the blank were mostly more negative than the measured ones.", "threshold_shift_of_all_cells_V": {"mean": -0.291, "standard_error": 0.093, "cells": 126, "mean_from_the_stack_with_no_layer": -0.027}, "r2SCAN": {"vacuum_step_hafnia_less_silica_eV": -2.974, "slab_gap_eV": 2.942, "highest_filled_state_shares": {"O": 0.94, "Si": 0.0, "Hf": 0.01, "P": 0.04, "Al": 0.0}, "lowest_empty_state_shares": {"O": 0.39, "Si": 0.0, "Hf": 0.61, "P": 0.0, "Al": 0.0}, "threshold_shift_V": 1.578, "largest_force_left_eV_per_angstrom": 0.109, "dopants": {"Al": {"effective_coordination_number": 3.9, "oxygen_bond_angstrom": 1.77, "share_of_its_oxygens_on_Si": 0.25, "share_of_its_oxygens_on_Hf": 0.0}, "P": {"effective_coordination_number": 3.88, "oxygen_bond_angstrom": 1.537, "share_of_its_oxygens_on_Si": 0.09, "share_of_its_oxygens_on_Hf": 0.52}}, "Si_O_Si_bridges": 46, "oxygens_on_one_Si": 4, "O_O_bonds": 0}, "structure_from_the_learned_potentials": {"cell_angstrom": [10.5, 10.5, 30.0], "elements": "O O Si O Si O O O O O Si Si O O O O O O O Si O O Si O O O O O Si O O O O Si O Si O Si O O Si O O O Si O O O Si O Si Si Si Si Si O O O O O O O O O Si Si Si Si O Si O Si O O O Hf O O O O O O O Hf Hf O O O O O Hf Hf O O O O O O Hf Hf O O Hf O Hf O O Hf Hf O Hf Hf O O Hf O Hf O O Hf O O O O O O Hf O Hf O O Hf O O O Hf O Hf Hf O O Hf Hf O O O P O O O P P Al O O P O P O P O O O O O Al O O O O", "tags": "11101100100001111100010011001010101110101001101101000000001100000111111121221212111222211121221111211111122112211222122221212222112211121122211211111111111111111111111111", "positions_angstrom": [[4.17, 3.644, 10.659], [10.325, 4.681, 9.825], [2.043, 0.568, 9.748], [2.556, 7.418, 8.912], [1.096, 1.528, 12.38], [7.652, 1.672, 13.055], [2.048, 0.667, 8.085], [3.734, 3.728, 6.152], [1.723, 9.512, 10.018], [0.396, 8.59, 7.868], [4.088, 7.032, 8.562], [5.14, 9.681, 7.033], [4.251, 5.845, 7.474], [1.238, 0.206, 13.286], [5.974, 10.237, 12.668], [8.279, 4.08, 12.519], [0.295, 7.282, 10.217], [0.356, 5.479, 12.334], [7.866, 5.01, 7.763], [4.957, 4.532, 6.836], [5.914, 10.472, 8.234], [8.311, 10.478, 9.362], [1.022, 4.642, 8.725], [4.654, 8.32, 7.772], [6.567, 1.353, 10.655], [6.578, 8.868, 10.464], [7.579, 8.41, 8.063], [7.849, 2.363, 8.502], [8.839, 2.578, 12.391], [9.134, 9.117, 5.991], [10.315, 2.363, 12.977], [1.551, 3.405, 7.814], [7.065, 4.264, 10.146], [1.189, 8.236, 9.216], [7.018, 6.627, 14.513], [10.18, 5.931, 10.939], [5.153, 7.874, 12.351], [7.139, 3.821, 8.582], [2.561, 8.61, 14.789], [9.204, 5.132, 5.62], [3.626, 5.151, 10.55], [6.347, 9.361, 5.957], [3.873, 10.435, 6.36], [2.295, 5.021, 9.663], [6.4, 8.82, 12.077], [7.524, 7.031, 5.876], [6.074, 5.479, 12.284], [0.947, 1.269, 10.738], [2.306, 0.413, 6.502], [3.466, 1.121, 10.36], [7.704, 5.474, 6.214], [7.001, 9.549, 9.058], [0.225, 5.644, 6.007], [2.143, 3.384, 6.272], [7.676, 8.526, 6.438], [5.615, 3.677, 8.053], [6.231, 4.824, 5.808], [2.024, 1.841, 5.768], [4.655, 6.27, 9.874], [9.004, 2.148, 10.839], [0.423, 7.21, 5.551], [0.58, 5.734, 7.601], [1.295, 9.807, 5.836], [1.266, 4.502, 5.443], [0.193, 8.676, 6.276], [4.798, 6.378, 12.786], [7.448, 5.049, 11.512], [7.972, 1.473, 9.838], [8.548, 6.19, 11.123], [6.303, 1.245, 12.261], [4.957, 2.07, 12.522], [3.738, 2.316, 11.474], [9.226, 7.003, 22.723], [8.424, 8.467, 15.462], [7.477, 9.756, 24.496], [5.729, 8.467, 24.117], [4.068, 0.424, 20.836], [2.231, 4.484, 22.533], [2.113, 8.35, 18.631], [3.98, 2.073, 24.555], [8.064, 5.756, 17.083], [8.844, 2.907, 19.589], [6.028, 2.96, 18.985], [9.233, 3.225, 24.121], [0.478, 0.64, 23.022], [5.734, 4.475, 22.536], [0.482, 2.074, 24.55], [6.922, 0.492, 16.777], [0.369, 0.404, 20.886], [8.432, 3.306, 16.957], [9.227, 8.468, 24.115], [9.069, 9.677, 20.358], [3.974, 9.758, 24.491], [7.478, 7.316, 24.543], [3.807, 3.245, 20.156], [2.175, 0.74, 19.154], [4.007, 5.702, 20.91], [7.359, 8.43, 20.073], [7.478, 5.884, 23.016], [7.649, 1.986, 18.252], [7.466, 0.328, 21.012], [2.31, 5.799, 18.822], [5.756, 9.602, 20.56], [0.724, 3.318, 20.351], [2.169, 9.604, 20.286], [3.976, 7.318, 24.542], [3.978, 4.513, 24.488], [2.296, 4.552, 20.45], [0.26, 1.736, 19.252], [0.474, 9.759, 24.487], [3.977, 5.887, 23.016], [7.435, 7.17, 18.387], [7.427, 5.19, 20.834], [7.482, 2.071, 24.557], [3.979, 0.64, 23.029], [0.48, 4.514, 24.484], [3.782, 7.154, 18.481], [5.732, 9.726, 22.538], [2.229, 7.006, 22.719], [5.733, 3.222, 24.123], [2.231, 1.754, 22.734], [9.102, 0.564, 18.867], [5.728, 7.0, 22.726], [0.28, 8.506, 20.198], [2.226, 9.73, 22.533], [9.231, 4.479, 22.533], [2.231, 3.225, 24.119], [5.732, 1.75, 22.741], [4.053, 1.62, 18.936], [10.163, 4.82, 18.063], [9.229, 1.754, 22.737], [7.48, 0.637, 23.03], [0.576, 5.806, 20.813], [9.066, 6.567, 19.407], [4.144, 8.474, 20.043], [2.227, 8.47, 24.112], [8.823, 8.772, 17.8], [5.6, 4.561, 20.264], [0.478, 5.889, 23.011], [7.483, 4.512, 24.491], [9.222, 9.729, 22.536], [9.356, 4.691, 20.307], [0.536, 6.97, 18.823], [0.479, 7.318, 24.538], [5.987, 0.371, 18.946], [1.828, 3.362, 15.434], [9.636, 8.602, 16.483], [0.001, 7.369, 16.83], [5.652, 6.134, 18.846], [9.839, 4.829, 15.495], [2.922, 7.142, 15.07], [8.134, 7.508, 14.166], [0.201, 5.677, 14.087], [1.729, 6.259, 14.773], [2.424, 2.479, 12.402], [5.816, 10.2, 17.464], [3.17, 2.556, 17.444], [1.971, 2.287, 16.419], [0.039, 9.69, 15.939], [9.179, 4.683, 16.849], [4.174, 6.607, 14.302], [3.424, 7.052, 16.537], [2.185, 0.864, 15.863], [7.769, 8.435, 12.935], [5.976, 8.667, 17.628], [1.526, 10.086, 14.885], [3.488, 5.757, 12.047], [4.384, 0.103, 17.235], [9.541, 7.011, 13.914], [0.724, 2.167, 17.398]]}, "structure_after_r2SCAN": {"cell_angstrom": [10.5, 10.5, 30.0], "elements": "O O Si O Si O O O O O Si Si O O O O O O O Si O O Si O O O O O Si O O O O Si O Si O Si O O Si O O O Si O O O Si O Si Si Si Si Si O O O O O O O O O Si Si Si Si O Si O Si O O O Hf O O O O O O O Hf Hf O O O O O Hf Hf O O O O O O Hf Hf O O Hf O Hf O O Hf Hf O Hf Hf O O Hf O Hf O O Hf O O O O O O Hf O Hf O O Hf O O O Hf O Hf Hf O O Hf Hf O O O P O O O P P Al O O P O P O P O O O O O Al O O O O", "tags": "11101100100001111100010011001010101110101001101101000000001100000111111121221212111222211121221111211111122112211222122221212222112211121122211211111111111111111111111111", "positions_angstrom": [[4.189, 3.643, 10.624], [10.284, 4.665, 9.777], [2.042, 0.563, 9.716], [2.556, 7.418, 8.912], [1.077, 1.565, 12.218], [7.615, 1.693, 13.066], [2.048, 0.667, 8.085], [3.734, 3.728, 6.152], [1.707, 9.518, 10.028], [0.396, 8.59, 7.868], [4.088, 7.032, 8.562], [5.14, 9.681, 7.033], [4.251, 5.845, 7.474], [1.311, 0.165, 12.975], [5.954, 10.242, 12.671], [8.319, 4.076, 12.526], [0.267, 7.289, 10.177], [0.43, 5.457, 12.195], [7.866, 5.01, 7.763], [4.957, 4.532, 6.836], [5.914, 10.472, 8.234], [8.299, 10.471, 9.407], [1.022, 4.642, 8.725], [4.654, 8.32, 7.772], [6.544, 1.37, 10.664], [6.482, 8.877, 10.403], [7.579, 8.41, 8.063], [7.849, 2.363, 8.502], [8.83, 2.561, 12.397], [9.134, 9.117, 5.991], [10.307, 2.29, 12.962], [1.551, 3.405, 7.814], [7.088, 4.253, 10.149], [1.189, 8.236, 9.216], [7.453, 6.696, 14.168], [10.172, 5.928, 10.858], [5.265, 7.848, 12.305], [7.139, 3.821, 8.582], [2.824, 8.82, 14.581], [9.204, 5.132, 5.62], [3.624, 5.142, 10.534], [6.347, 9.361, 5.957], [3.873, 10.435, 6.36], [2.27, 5.024, 9.689], [6.426, 8.873, 12.002], [7.524, 7.031, 5.876], [6.097, 5.408, 12.285], [0.917, 1.361, 10.583], [2.306, 0.413, 6.502], [3.459, 1.098, 10.362], [7.704, 5.474, 6.214], [7.001, 9.549, 9.058], [0.225, 5.644, 6.007], [2.143, 3.384, 6.272], [7.676, 8.526, 6.438], [5.615, 3.677, 8.053], [6.231, 4.824, 5.808], [2.024, 1.841, 5.768], [4.655, 6.262, 9.872], [8.978, 2.142, 10.848], [0.423, 7.21, 5.551], [0.58, 5.734, 7.601], [1.295, 9.807, 5.836], [1.266, 4.502, 5.443], [0.193, 8.676, 6.276], [4.861, 6.362, 12.702], [7.481, 5.026, 11.512], [7.95, 1.476, 9.839], [8.555, 6.192, 11.13], [6.27, 1.261, 12.264], [4.905, 2.058, 12.522], [3.725, 2.324, 11.432], [9.206, 7.275, 22.147], [8.585, 8.729, 15.13], [7.456, 10.028, 23.921], [5.709, 8.739, 23.541], [4.054, 0.726, 20.26], [2.21, 4.755, 21.958], [2.116, 8.521, 18.274], [3.96, 2.345, 23.98], [8.051, 5.973, 16.658], [8.784, 3.144, 19.056], [6.005, 3.248, 18.41], [9.212, 3.496, 23.546], [0.458, 0.911, 22.447], [5.714, 4.747, 21.961], [0.462, 2.345, 23.974], [6.92, 0.819, 16.171], [0.358, 0.686, 20.306], [8.439, 3.545, 16.428], [9.207, 8.74, 23.54], [9.058, 9.927, 19.74], [3.953, 10.029, 23.915], [7.457, 7.587, 23.968], [3.807, 3.484, 19.635], [2.159, 0.998, 18.563], [3.957, 5.993, 20.267], [7.329, 8.707, 19.544], [7.458, 6.156, 22.441], [7.622, 2.243, 17.691], [7.472, 0.619, 20.433], [2.19, 5.947, 18.322], [5.767, 9.922, 19.98], [0.665, 3.527, 19.833], [2.139, 9.9, 19.762], [3.955, 7.589, 23.967], [3.958, 4.784, 23.913], [2.242, 4.703, 19.897], [0.239, 1.995, 18.651], [0.453, 10.03, 23.912], [3.956, 6.158, 22.441], [7.424, 7.445, 17.856], [7.4, 5.406, 20.309], [7.462, 2.343, 23.982], [3.958, 0.911, 22.453], [0.46, 4.786, 23.909], [3.75, 7.248, 18.316], [5.712, 9.998, 21.963], [2.208, 7.277, 22.143], [5.712, 3.493, 23.548], [2.211, 2.025, 22.159], [9.102, 0.847, 18.266], [5.708, 7.271, 22.151], [0.26, 8.775, 19.77], [2.205, 10.001, 21.957], [9.21, 4.75, 21.958], [2.211, 3.497, 23.543], [5.711, 2.022, 22.166], [4.044, 1.888, 18.354], [10.114, 5.033, 17.66], [9.208, 2.026, 22.162], [7.459, 0.908, 22.454], [0.544, 6.029, 20.296], [9.007, 6.834, 18.953], [4.156, 8.754, 19.637], [2.207, 8.741, 23.537], [9.004, 9.016, 17.472], [5.605, 4.786, 19.702], [0.457, 6.16, 22.436], [7.462, 4.784, 23.916], [9.202, 10.0, 21.961], [9.311, 4.917, 19.763], [0.498, 7.202, 18.418], [0.458, 7.59, 23.963], [6.013, 0.685, 18.362], [1.867, 3.743, 14.918], [9.79, 8.842, 16.129], [0.068, 7.549, 16.419], [5.704, 6.383, 18.365], [9.9, 5.097, 15.121], [3.102, 7.343, 14.901], [8.442, 7.713, 13.816], [0.407, 5.891, 13.859], [1.88, 6.52, 14.596], [2.377, 2.547, 12.294], [5.851, 10.501, 16.874], [3.176, 2.902, 16.928], [1.996, 2.644, 15.874], [0.249, 9.913, 15.677], [9.168, 4.92, 16.414], [4.343, 6.674, 14.241], [3.564, 7.276, 16.369], [2.246, 1.228, 15.336], [7.935, 8.632, 12.657], [6.117, 9.0, 17.06], [1.714, 10.246, 14.586], [3.511, 5.762, 12.035], [4.403, 0.365, 16.683], [9.906, 7.391, 13.6], [0.739, 2.516, 16.836]]}, "run_times": ["melt and quench of 2 cells with the learned potential PET-MAD, 64 runs (170 atoms): 2,314 to 6,516 s each on 4 vCPUs (AMD EPYC, Intel Xeon).", "r²SCAN relaxation, 128 runs (170 atoms): 113 to 1,440 s each on 16 vCPUs (AMD EPYC, Intel Xeon).", "HSE06 single point, 3 runs (170 atoms): 576 to 967 s each on 16 vCPUs (AMD EPYC, Intel Xeon)."]}